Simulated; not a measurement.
{"formula": "Mn2Rh9Pd", "space_group": "P4/mmm", "property": "magnetocrystalline anisotropy and orbital moments", "method": {"name": "r²SCAN with spin–orbit coupling, in the projected form, by second variation, summed by tetrahedra", "program": "dft", "known_error": "On 20 ferromagnetic metals in our tests, given their measured structures and orders, it had the measured easy direction for 16 and the anisotropy constant within a factor of two for 10, but another order can reverse its sign. r²SCAN has no unique form for spins that can tilt. On 60 random magnets with small cells, in the DFT code but with smearing, older PAW data and coarser k-meshes, the spin–orbit part in its multicollinear form, which we trust less, differed from the projected form's by a median of 21%, and had the other sign for 6. In the projected form, second variation came within 10% of self-consistent runs for 56 of the 58 of those that had both."}, "notes": ["The anisotropy is for 0 K, and includes the dipolar energy. We haven't tested the orbital moments against measurements.", "An element's sites are numbered as they come in the structure.", "The remaining notes are on the crystal's structure and ground state.", "r²SCAN can give a metal moments that are too large, or that the real one lacks, and can choose the wrong order."], "structure": {"cell": {"a": 3.803, "c": 11.462}, "sites": [["Mn", "2g", 0, 0, 0.3336], ["Rh", "1c", 0.5, 0.5, 0], ["Rh", "2e", 0, 0.5, 0.5], ["Rh", "2h", 0.5, 0.5, 0.3347], ["Rh", "4i", 0, 0.5, 0.1692], ["Pd", "1a", 0, 0, 0]], "relaxed_in": "r²SCAN", "starting_structure": "a calculated one from the Alexandria database"}, "values": {"anisotropy_constant_MJ_per_m3": -0.92, "anisotropy_energy_meV_per_magnetic_atom": -0.47, "easy_plane_at_right_angles_to": "c", "direction_is_clear_of_the_k_point_error": true, "orbital_moments_μB": {"spins along c": {"Mn": 0.023, "Rh1": 0.047, "Rh4": 0.041, "Pd": 0.015}, "spins along a": {"Mn": 0.029, "Rh1": 0.051, "Rh4": 0.047, "Pd": 0.022}}}, "ground_state": {"method": "r²SCAN", "program": "dft", "energy_above_hull_meV_per_atom": 66, "magnetic_order": "antiferromagnetic"}, "notes_on_the_results": {"notes": ["In the calculated order, spins are opposed in 1/5 of the Mn–Mn pairs at 3.81 Å and in half at 5.38 Å. The real crystal's pattern can be another.", "Spin–orbit coupling is added to the collinear state by second variation. In r²SCAN the spin moments within atomic spheres are Mn ±3.69, Rh1 ±0.51, Rh4 ±0.34, Pd ±0.36 μB. The magnetic atoms are taken to be those of Mn.", "The spins lie in the plane at right angles to c. Along c they cost 0.47 meV per magnetic atom more, so K = −0.92 MJ/m³, to within about 0.09 from the k-points and how they are summed.", "In meV per magnetic atom, the energy along a less that along c is made of −0.284 from spin–orbit coupling in second variation with smearing, −0.097 from removing the smearing and −0.093 from the dipolar fields between the atoms (without a sample's shape). Half the change in each element's spin–orbit energy is Mn +0.032, Rh −0.511, Pd +0.227. That splits what two elements cause together equally between them, and would add up to the first part if second order were exact.", "Orbital moments are means over a site's atoms, projected on orthogonalised (Löwdin) atomic orbitals, in second variation, and positive where parallel to the atom's spin.", "The dipolar part is summed over the spin density of the run without spin–orbit coupling. It leaves out each atom's field on itself, taking an atom to be all the points that lie nearest to it.", "In its projected form, r²SCAN sees the spin density only along the direction that is being tested, so a tilt of the spins away from that direction has no exchange field.", "The finest k-mesh has 4,374 points. The directions' energies are summed on it by tetrahedra, which have no smearing but converge more slowly with the k-mesh. The density, the spin and orbital moments and the elements' shares have a Gaussian smearing of 0.1 eV. The PAW data and the cutoff, of 528 eV, are the defaults of the DFT code."]}, "run_times": {"this_property": ["r²SCAN single point (24 atoms, 162 k-points, spin-polarised): 28 s on 16 vCPUs (Intel Xeon).", "NumPy and SciPy, dipolar sum over the spin density: 8 s on 16 vCPUs (Intel Xeon).", "r²SCAN single point with force-theorem magnetic anisotropy, continued from the converged state, 3 runs (24 atoms, 162 k-points, spin-polarised): from 2.1 min to 14 min (4,374-point k-mesh for the non-self-consistent bands) on 16 vCPUs (Intel Xeon), summing to 22 min.", "Together these used 6.0 vCPU-hours."]}}